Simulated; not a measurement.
{"formula": "K3ScCl6", "space_group": "P2_1/c", "property": "relaxed structure and formation energy", "method": {"name": "r²SCAN+rVV10", "program": "dft"}, "notes": ["The hull is built from a list of measured and predicted phases of these elements, in the same method. Most of those were relaxed by a learned potential and then loosely by DFT, which in a few left the potential's cell as it was.", "In our tests the cohesive energies of 22 transition metals missed by 0.4 eV per atom on average, and a compound carries its elements' errors in proportion.", "A label such as K1 counts that element's sites, in the structure's order.", "The formation energy is relative to bcc K, hcp Sc (ferromagnetic in r²SCAN+rVV10, unlike the real metal; the moments lower that metal by about 40 meV per Sc atom) and Cl₂ molecules.", "The relaxed crystal is itself among the listed phases, one from the Materials Project.", "The gap of a halide in r²SCAN+rVV10 is typically 25 to 35% too narrow, by our tests."], "structure": {"cell": {"a": 12.721, "b": 7.522, "c": 12.113, "beta": 109.75}, "sites": [["K", "4e", 0.1072, -0.0287, 0.3726], ["K", "4e", 0.3162, 0.5575, 0.2661], ["K", "4e", 0.3197, 0.0765, 0.1096], ["Sc", "2a", 0, 0, 0], ["Sc", "2d", 0.5, 0, 0.5], ["Cl", "4e", 0.1042, 0.2156, 0.5852], ["Cl", "4e", 0.1065, 0.5214, 0.3639], ["Cl", "4e", 0.1431, 0.6781, 0.646], ["Cl", "4e", 0.3415, 0.1991, 0.3915], ["Cl", "4e", 0.3565, 0.7192, 0.0056], ["Cl", "4e", 0.4992, 0.6329, 0.8099]], "relaxed_in": "r²SCAN+rVV10", "before_relaxation": {"source": "a calculated one from the Materials Project", "space_group": "P2_1/c", "cell": {"a": 12.817, "b": 7.577, "c": 12.249, "beta": 109.02}, "sites": [["K", "4e", 0.1006, 0.0058, 0.3646], ["K", "4e", 0.3164, 0.5618, 0.2671], ["K", "4e", 0.3199, 0.0733, 0.1125], ["Sc", "2a", 0, 0, 0], ["Sc", "2d", 0.5, 0, 0.5], ["Cl", "4e", 0.1013, 0.2195, 0.5907], ["Cl", "4e", 0.1125, 0.514, 0.3704], ["Cl", "4e", 0.1372, 0.6799, 0.6474], ["Cl", "4e", 0.3453, 0.2026, 0.3939], ["Cl", "4e", 0.3554, 0.7138, 0.0073], ["Cl", "4e", 0.4995, 0.634, 0.8117]]}}, "values": {"formation_energy_eV_per_atom": -2.438, "energy_above_hull_meV_per_atom": 0, "cohesive_energy_eV_per_atom": 3.92, "band_gap_eV": 4.43, "gap_is_direct": true, "least_direct_gap_eV": 4.43, "density_g_per_cm3": 2.28, "volume_Å3_per_atom": 27.27, "magnetic_order": "none", "dimensions_of_bonding": 3, "is_polar": false, "nearest_neighbours_Å": {"Sc–Cl": 2.46, "K–Cl": 2.96}, "neighbours": {"K1": "8 Cl (7 at 3.14 to 3.39 and 1 at 3.88 Å) [3 more Cl at 4.08 to 4.19 Å]", "K2": "8 Cl at 2.96 to 3.58 Å", "K3": "8 Cl at 3.07 to 3.46 Å", "Sc1 and Sc2": "6 Cl at 2.46 to 2.54 Å [ScCl₆ octahedron, angles 87 to 93°]", "Cl1, Cl2, Cl4, Cl5 and Cl6": "1 Sc at 2.47 to 2.54 Å and 4 K at 3.06 to 3.58 Å", "Cl3": "1 Sc at 2.46 Å and 4 K (3 at 2.96 to 3.14 and 1 at 3.88 Å)"}, "shortest_distances_of_other_pairs_Å": {"K–Sc": 3.87}, "lowest_mixture_of_other_formulas": [{"formula": "K3Sc2Cl9", "space_group": "R-3c", "share_of_atoms": 0.7, "formation_energy_eV_per_atom": -2.449, "structure_is_by_analogy": true}, {"formula": "KCl", "space_group": "Fm-3m", "share_of_atoms": 0.3, "formation_energy_eV_per_atom": -2.288, "structure_is_from": "the Materials Project"}], "energy_above_that_mixture_meV_per_atom": -37}, "notes_on_the_results": {"notes": ["DFT reaches this structure both by itself and after a learned potential has taken the relaxation's first steps. No distortion of lower symmetry was looked for, except any that an order of spins or orbitals brings, so the crystal may be unstable against one.", "Another structure of this formula, in space group P2_1/c too but with its atoms arranged differently, lies 14 meV per atom above the crystal.", "No moments survive from a start with parallel spins.", "The band gap is direct, at Γ."], "on_the_method": {"known_error": "On compounds with a large volume per atom in our tests, it missed measured formation enthalpies by 0.06 eV per atom and volumes by 1.7% on average. Its competing phases and elements may have used any of our builds. Put on one zero, their energies agreed within 0.13 meV per atom in nine of ten, but about one magnetic run in fifty ended in another state."}}, "run_times": {"relaxation_and_ground_state": ["The learned potential PET-MAD, first guess at the structure, which DFT may not use (40 atoms): 22 s on 4 vCPUs (Intel Xeon).", "r²SCAN+rVV10 single point, 3 runs (40 atoms): from 23 s (12 k-points, spin-polarised) to 23 s (36 k-points) on 16 vCPUs (AMD EPYC), summing to 69 s.", "r²SCAN+rVV10 relaxation, 2 runs (40 atoms, 5 steps): 18 s (9 k-points) and 19 s (12 k-points) on 16 vCPUs (AMD EPYC).", "r²SCAN+rVV10 single point with band energies, 2 runs (40 atoms, 12 k-points): 19 s (bands at 5 k-points) and 49 s (bands at 56 k-points) on 16 vCPUs (AMD EPYC).", "Together these used 48 vCPU-minutes."]}}